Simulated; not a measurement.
{"formula": "Cu2Au6Zn", "space_group": "P4_2/mnm", "property": "Mössbauer parameters", "of": {"nucleus": "197Au"}, "method": {"name": "r²SCAN", "program": "dft", "known_error": "Those of linear gold(I) were 11 to 38% too small, and those of square-planar gold(III) up to 1.9 mm/s off, most of all where the measured one is near zero."}, "notes": ["Spin–orbit coupling is left out, which can move the gradients at and beside Au. In our tests it moved some heavy elements' by next to nothing, and Bi's in Bi₂Se₃ by over half."], "caution": "Some of these results are doubtful; see the notes after them.", "values": {"sites": {"Au1": {"isomer_shift_mm_per_s": null, "quadrupole_splitting_mm_per_s": -0.59, "Vzz_1e21_V_per_m2": -5.13, "asymmetry": 0.76, "Vzz_axis": "at right angles to c"}, "Au2": {"isomer_shift_mm_per_s": null, "quadrupole_splitting_mm_per_s": 0.62, "Vzz_1e21_V_per_m2": 5.84, "asymmetry": 0.0, "Vzz_axis": "at right angles to c"}}}, "structure": {"cell": {"a": 8.342, "c": 4.086}, "sites": [["Cu", "4f", 0.3157, 0.3157, 0], ["Au", "4g", 0.3579, 0.6421, 0], ["Au", "8i", 0.0141, 0.6769, 0], ["Zn", "2a", 0, 0, 0]], "relaxed_in": "r²SCAN", "starting_structure": "a calculated one from the Alexandria database"}, "ground_state": {"method": "r²SCAN", "program": "dft", "energy_above_hull_meV_per_atom": 5, "magnetic_order": "none"}, "notes_on_the_results": {"notes": ["The parameters are for atoms at rest. Velocities are for the γ ray of 77.3 keV. The splitting has the sign of eQVzz, for the ground level's tabulated quadrupole moment Q of +547 mb (Stone, IAEA, INDC(NDS)-0833, 2021). A site's number counts its element's sites in the structure's order.", "At Au1 the isomer shift comes out as +0.78 mm/s.", "At Au1, a coarser mesh of k-points changes the quadrupole splitting by 0.10 mm/s.", "At Au2 the isomer shift comes out as +0.53 mm/s.", "At Au2, a coarser mesh of k-points changes the quadrupole splitting by 0.04 mm/s.", "By Löwdin's projections in the DFT code, Au1's d orbitals hold 9.77 electrons, and dxy + dx²−y² − (dxz + dyz)/2 − dz² is 0.00, with z along the axis of Vzz; Au2's d orbitals hold 9.78 electrons, and dxy + dx²−y² − (dxz + dyz)/2 − dz² is 0.00, with z along the axis of Vzz. These counts move charge from anions to cations, so they compare only between sites with like neighbours, and to about 0.03 electron. A positive imbalance makes Vzz more positive, but uneven p orbitals, which aren't counted, often outweigh it.", "The isomer shift is against a source in Pt, from the density at the nucleus by a straight line that is fitted to the measured shifts of 12 sites. It misses those by nearly a fifth of their range, so the shift isn't given as a value.", "The remaining notes are on the crystal's structure and ground state.", "The crystal lies 5 meV per atom above another structure of this formula, one built by analogy with a form of Pd₆Cu₂Zn, in space group Fmmm."]}, "run_times": {"this_property": ["r²SCAN single point with electric field gradients (18 atoms, 648 k-points): 2.5 min on 4 vCPUs (Intel Xeon).", "r²SCAN single point with electric field gradients on a coarser k-mesh as a check (18 atoms, 300 k-points): 30 s on 4 vCPUs (Intel Xeon).", "r²SCAN single point (18 atoms, 300 k-points): 42 s on 4 vCPUs (AMD EPYC).", "Together these used 15 vCPU-minutes."]}}